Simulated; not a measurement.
{"formula": "NbFeB4", "space_group": "P6/mmm", "property": "magnetic ground state among collinear orders", "method": {"name": "r²SCAN", "program": "dft", "known_error": "On metals of V to Ni other than oxides and halides in our tests, it told rightly whether a magnet has a net moment or is an antiferromagnet in 82 of 96, made strong magnets' net moments 14% too large on average, and gave moments to 13 of 22 that have no magnetic order. Its competing phases and elements may have used any of our builds. Put on one zero, their energies agreed within 0.13 meV per atom in nine of ten, but about one magnetic run in fifty ended in another state."}, "notes": ["The moments are spins alone, and a site's is that within a sphere whose radius is about 0.4 of its atom's shortest bond.", "r²SCAN puts the magnetic metals Cr, Fe and Co too low in energy beside many of their compounds, so one that has been made can seem unstable, most of all where that element is among its competing phases.", "Plain r²SCAN's moments in the antiferromagnetic metals that we tested were about right where the measured ones are large, but 1 to 2 μB too high where those are about 2 μB or less. Plain r²SCAN also gives moments, small or large, to many metals that have no magnetic order."], "caution": "Some of these results are doubtful; see the notes after them.", "values": {"magnetic_order": "antiferromagnetic", "kind_of_order_is_decided_in_this_method": true, "net_moment_μB_per_formula_unit": 0.0, "site_moments_μB": {"Fe": [2.19, -2.19]}, "list_of_orders": [{"order": "the ground state's order (spins opposed in 2/3 of the Fe–Fe pairs at 3.06 Å and all at 6.20 Å)", "energy_meV_per_magnetic_atom": -93}, {"order": "spins opposed in 2/3 of the Fe–Fe pairs at 3.06 Å and none at 6.20 Å", "energy_meV_per_magnetic_atom": -10.6}, {"order": "parallel spins", "energy_meV_per_magnetic_atom": 0}, {"order": "spins opposed in none of the Fe–Fe pairs at 3.06 Å and all at 6.20 Å", "energy_meV_per_magnetic_atom": 24}]}, "structure": {"cell": {"a": 3.061, "c": 6.2}, "sites": [["Nb", "1a", 0, 0, 0], ["Fe", "1b", 0, 0, 0.5], ["B", "4h", "1/3", "2/3", 0.2684]], "relaxed_in": "r²SCAN", "starting_structure": "a calculated one from the Open Quantum Materials Database"}, "ground_state": {"method": "r²SCAN", "program": "dft", "energy_above_hull_meV_per_atom": 121}, "notes_on_the_results": {"notes": ["By their coarse meshes of k-points, the list's energies can be several meV off.", "Spins are opposed in 2/3 of the Fe–Fe pairs at 3.06 Å. The spins form alternating (101) layers, 2.4 Å apart.", "This is the lowest state found from 15 collinear starts. The list's distances and energies, per Fe, are from rougher runs with fewer k-points, on one structure close to the final one. With the two compared states relaxed and with the full k-points, this state lies 84 meV per Fe below parallel spins.", "In its magnetic order, a distortion strains the crystal by up to 0.6%, which is averaged out in the structure that is given."]}}